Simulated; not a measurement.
{"formula": "Sr3Pd2Si4", "space_group": "C2/m", "property": "Bader charges", "method": {"name": "r²SCAN, with Bader's analysis of the density", "program": "our DFT code", "known_error": "In our tests on over 100 crystals, our DFT code's and VASP's mean charges of an element differed by 0.01 e in the median, and by about 0.3 e at most, in perchlorates, where our DFT code's match a calculation with all the electrons."}, "notes": ["Sites are numbered by element in the order of the structure's list, and are given only where an element's atoms differ by 0.05 e or more.", "A Bader charge is not an oxidation state: in a salt it's usually smaller, and in an alloy it also counts how the atoms share the space.", "Our own script averages the atoms' charges, and gives any maximum of the density on a bond between two like atoms of a non-metal or metalloid to those atoms.", "Electrons between the atoms, as in an electride, count as an atom's unless the density has a maximum there."], "values": {"mean_charges_e": {"Sr": 1.4, "Pd": -1.22, "Si": -0.44}, "charges_of_unlike_sites_e": {"Si1": -0.28, "Si2": -0.61}, "mean_basin_volumes_Å3": {"Sr": 19.4, "Pd": 27.5, "Si": 24.3}}, "structure": {"cell": {"a": 12.048, "b": 3.984, "c": 8.809, "beta": 95.76}, "sites": [["Sr", "2a", 0, 0, 0], ["Sr", "4i", 0.3308, 0, 0.3334], ["Pd", "4i", 0.3908, 0, 0.7225], ["Si", "4i", 0.0517, 0, 0.3916], ["Si", "4i", 0.2804, 0, 0.9398]], "relaxed_in": "r²SCAN", "starting_structure": "a calculated one from the Alexandria database"}, "ground_state": {"method": "r²SCAN", "program": "our DFT code", "energy_above_hull_meV_per_atom": 21, "magnetic_order": "none"}, "run_times": {"this_property": ["Our DFT code, r²SCAN single point with Bader charges (9 atoms, 450 k-points): 10 s on 16 vCPUs (AMD EPYC)."]}}